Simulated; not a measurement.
{"formula": "Co4Be3B", "space_group": "P4/mmm", "property": "relaxed structure and formation energy", "method": {"name": "r²SCAN", "program": "dft", "known_error": "On magnetic metals in our tests, it missed measured formation enthalpies by 0.08 eV per atom and volumes by 2% on average. Its competing phases and elements may have used any of our builds. Put on one zero, their energies agreed within 0.13 meV per atom in nine of ten, but about one magnetic run in fifty ended in another state."}, "notes": ["A learned potential took the relaxation's first steps, and DFT finished it. No distortion of lower symmetry was looked for, except any that an order of spins or orbitals brings, so the crystal may be unstable against one.", "The hull is built from a list of measured and predicted phases of these elements, in the same method. Most of those were relaxed by a learned potential and then loosely by DFT, which in a few left the potential's cell as it was.", "In our tests the cohesive energies of 22 transition metals missed by 0.4 eV per atom on average, and a compound carries its elements' errors in proportion.", "The states at the Fermi level are averaged over about 0.1 eV.", "A label such as Co1 counts that element's sites, in the structure's order.", "Our list of phases has no other structure of this formula, so none was compared.", "r²SCAN puts the magnetic metals Cr, Fe and Co too low in energy beside many of their compounds, so one that has been made can seem unstable, most of all where that element is among its competing phases. In our tests, the formation energies of CoSb, Co₂P, Zr₂Co, HfCo₂, FeGe, FeSi and Cr₃Si lay about 0.1 to 0.2 eV per atom above measured ones, but those of Pt's alloys with Cr or Fe (CrPt₃, FePt, FePt₃ and Fe₃Pt) lay about as far below."], "caution": "Some of these results are doubtful; see the notes after them.", "values": {"formation_energy_eV_per_atom": -0.194, "energy_above_hull_meV_per_atom": 41, "cohesive_energy_eV_per_atom": 4.76, "band_gap_eV": 0.0, "states_at_fermi_level_per_eV_per_atom": 0.48, "unenhanced_sommerfeld_coefficient_mJ_per_K2_per_mol_of_atoms": 1.13, "density_g_per_cm3": 6.92, "volume_Å3_per_atom": 8.21, "magnetic_order": "antiferromagnetic", "kind_of_order_is_decided_in_this_method": false, "net_moment_μB_per_formula_unit": 0.0, "dimensions_of_bonding": 3, "is_polar": false, "nearest_neighbours_Å": {"Co–B": 2.13, "Co–Be": 2.22}, "neighbours": {"Co1": "8 Be at 2.22 Å and 6 Co (4 at 2.52, 1 at 2.65 and 1 at 2.66 Å)", "Co2": "4 B at 2.13 Å, 4 Be at 2.24 Å and 6 Co (1 at 2.35, 4 at 2.52 and 1 at 2.66 Å)", "Be1": "8 Co at 2.22 Å and 4 Be at 2.52 Å", "Be2": "8 Co (4 at 2.22 and 4 at 2.24 Å), 1 B at 2.52 Å and 4 Be at 2.52 Å", "B": "8 Co at 2.13 Å and 2 Be at 2.52 Å [BCo₈ cube]"}, "lowest_mixture_of_other_formulas": [{"formula": "Co9Be5B4", "space_group": "P4/mmm", "share_of_atoms": 0.562, "formation_energy_eV_per_atom": -0.278, "structure_is_from": "our own calculations"}, {"formula": "Co5Be7", "space_group": "Immm", "share_of_atoms": 0.375, "formation_energy_eV_per_atom": -0.209, "structure_is_by_analogy": true}, {"formula": "Co", "share_of_atoms": 0.062}], "energy_above_that_mixture_meV_per_atom": 41}, "structure": {"cell": {"a": 2.522, "c": 10.322}, "sites": [["Co", "2g", 0, 0, 0.1286], ["Co", "2g", 0, 0, 0.3864], ["Be", "1c", 0.5, 0.5, 0], ["Be", "2h", 0.5, 0.5, 0.2558], ["B", "1d", 0.5, 0.5, 0.5]], "relaxed_in": "r²SCAN", "before_relaxation": {"source": "a calculated one from the Alexandria database", "space_group": "P4/mmm", "cell": {"a": 2.55, "c": 10.338}, "sites": [["Co", "2g", 0, 0, 0.1274], ["Co", "2g", 0, 0, 0.3858], ["Be", "1c", 0.5, 0.5, 0], ["Be", "2h", 0.5, 0.5, 0.2549], ["B", "1d", 0.5, 0.5, 0.5]]}}, "notes_on_the_results": {"notes": ["The formation energy is relative to ferromagnetic fcc Co (lower in r²SCAN than its usual form), hcp Be and α-rhombohedral B.", "The relaxed crystal is itself among the listed phases, one from Alexandria.", "The magnetic order is undecided, since the lowest states are too close to rank with confidence. DFT often gives a metal weak moments that the real one lacks, so this one's may not be real."]}, "run_times": {"relaxation_and_ground_state": ["The learned potential PET-OMat, first guess at the structure, which DFT may not use (8 atoms): 8 s on 4 vCPUs (Intel Xeon).", "r²SCAN single point, 10 runs: from 5 s (8 atoms, 243 k-points, spin-polarised) to 31 s (16 atoms, 242 k-points, spin-polarised, light settings) on 4 vCPUs, summing to 2.1 min.", "r²SCAN relaxation (8 atoms, 576 k-points, spin-polarised, 5 steps): 22 s on 16 vCPUs (Intel Xeon).", "r²SCAN relaxation (8 atoms, 1,350 k-points, spin-polarised, 5 steps): 28 s on 4 vCPUs (AMD EPYC 9R45).", "r²SCAN single point, 7 runs (spin-polarised, light settings): from 19 s to 2.7 min (both of those: 16 atoms, 256 k-points) on 4 vCPUs, summing to 9.7 min.", "r²SCAN single point, 2 runs (16 atoms, 256 k-points, spin-polarised, light settings): 23 to 30 s each on 16 vCPUs (Intel Xeon).", "r²SCAN single point (32 atoms, 256 k-points, spin-polarised, light settings): 23 s on one H100 GPU.", "r²SCAN single point with band energies (8 atoms, 1,350 k-points, bands at 313 k-points, spin-polarised): 37 s on 4 vCPUs (AMD EPYC).", "Together these used 72 vCPU-minutes and 23 s of an H100."]}}